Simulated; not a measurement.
{"property": "binding energies and charge levels of a defect pair", "host": "rock-salt MgO", "formula": "MgO", "space_group": "Fm-3m", "defect": "Ga on a site of Mg next to Na on a site of Mg", "symbol": "Ga_Mg–Na_Mg", "method": "The defects' values and the gaps are calculated by DFT, and not measured. The main ones are the hybrid HSE06's, with PBE0's and r²SCAN's beside them where those were obtained. The program is the DFT code (and for some runs version 0.2.0), a plane-wave PAW code, at 420 eV, with one mean-value k-point in each supercell. In every functional the cell is held at r²SCAN's lattice, and the host's sites and the distances between them are r²SCAN's. At each charge r²SCAN relaxed many starts in the small cell (sites, bonds made or broken, spins and random moves), and the best of those in the main cell. HSE06 then relaxed the best few at the charges that might be stable, with further starts where a carrier might settle on one atom. PBE0, whose gap is wider, relaxed HSE06's lowest states again. Charged cells have Kumagai and Oba's correction (Phys. Rev. B 89, 195205), by our own code, with the static permittivity. Band edges are the perfect crystal's in the same functional, a hybrid's from a coarse mesh plus r²SCAN's change to a fine one, and they aren't shifted to the measured gap. As a check of the size, r²SCAN's lowest structures were relaxed again in the large cell. There is no spin–orbit coupling, dispersion term or vibrational energy. Each run's spin is collinear and fixed. Open shells with no net spin were tried only on dangling bonds in a covalent crystal, or where some moments had turned over by themselves. Holes on separate anions were mostly tried only with parallel spins, so their net spin is undecided.", "known_error": "Against 60 measured levels of pairs, most of them in Si and none a deep one in an oxide, this method's HSE06 missed by 0.09 eV on average and by at most 0.42, so close levels or spins may be in the wrong order, and 14 of the 60 came out metastable or at or beyond a band's edge. Against 18 measured binding energies HSE06 missed by 0.21 eV on average and by at most 0.74, nearly always binding too strongly. Other functionals' values weren't checked against measurements. Levels in wide-gap oxides and nitrides are probably less sure, since they move with the share of exact exchange. The large cell moved about 95% of r²SCAN's levels and bindings by 0.09 eV or less, though it tends to move a layered host's further. Searching 61 defects again, with three times the random moves, found a lower state in HSE06 for 5 of them, by 0.2 to 0.5 eV, and at 7 of 183 stable charges.", "definitions": "The two parts are nearest neighbours of their kinds of site, and an interstitial lies beside its partner or on an atom beside it. A binding energy is the separate parts' energy less the pair's, so it's positive where they attract. At a fixed charge the parts share it in the cheapest way that their counted states allow, which may leave a hole (h⁺) or an electron (e⁻) to the crystal. At a given Fermi level each has its own stable charge, and electrons come and go at that level. A neutral defect is the lowest of its neutral state and its charged ones with their carriers given to the crystal, at the band's edge or self-trapped. Each charge has the lowest sites, shape and spin that were found for it, so a level may join states on unlike sites. Levels are thermodynamic. Stable charges, structures and unlabelled values are HSE06's. A level at or just beyond an edge is of a localised state, and may lie inside the real gap, above all where HSE06's is too narrow. Another functional's values are for the same charges, from its own valence band, and may lie outside its own gap. They're left out where no such state was obtained in it, or its lowest isn't counted. A state isn't counted if a carrier has over 30% of its weight spread on the far half of the atoms, so shallow, hydrogen-like levels are missing, and such a donor or acceptor shows as charged across the gap. Nor is one in which the host breaks down at an extreme charge, by joining its anions with more holes than the parts bring or by further atoms leaving their sites, though most that have a milder charge's shape do count, as do most pairs with v_O at +2. Such states weren't searched in full. A state's energy is its cell's less the perfect cell's, with its electrons exchanged at the valence band's top and no reservoir for its atoms. Its nearest atoms are in Å from its middle. An atom's moment is the spin in its share of the cell, which can be a neighbour's dangling bond's. A small v is a vacancy.", "notes_with_values_in_HSE06_unless_they_name_another_method": [], "band_gap_eV": {"HSE06": 6.54, "PBE0": 7.28, "r2SCAN": 5.68}, "binding_energies": {"at_fixed_charge": [{"reaction": "Ga_Mg(+1) + Na_Mg(-1) → Ga_Mg–Na_Mg(0)", "binding_eV": {"HSE06": 0.45, "PBE0": 0.45, "r2SCAN": 0.46, "r2SCAN_in_the_large_cell": 0.44}}, {"reaction": "Ga_Mg(-1) + Na_Mg(-1) → Ga_Mg–Na_Mg(-2)", "binding_eV": {"HSE06": -0.29, "PBE0": -0.29, "r2SCAN": -0.3, "r2SCAN_in_the_large_cell": -0.27}}], "by_fermi_level_in_HSE06": [{"fermi_level": "the valence band's top", "reaction": "Ga_Mg(+1) + Na_Mg(0) + e⁻ → Ga_Mg–Na_Mg(0)", "binding_eV": {"HSE06": 0.17}}, {"fermi_level": "mid-gap", "reaction": "Ga_Mg(+1) + Na_Mg(-1) → Ga_Mg–Na_Mg(0)", "binding_eV": {"HSE06": 0.45}}, {"fermi_level": "the conduction band's bottom", "reaction": "Ga_Mg(-1) + Na_Mg(-1) → Ga_Mg–Na_Mg(-2)", "binding_eV": {"HSE06": -0.29}}], "between_neutral_defects_in_HSE06": {"binding_eV": {"HSE06": 6.08}, "with_their_carriers_in_the_crystal": []}, "further_apart_in_r2SCAN": {"charge": 0, "about": "Some pairings beyond nearest neighbours, on the nearest pair's kinds of site, each relaxed once at its spin, with no search. A negative energy means that it's bound more strongly.", "pairings": [{"sites_apart_Å": 4.21, "energy_above_the_nearest_pair_eV": {"r2SCAN": -0.07}}]}}, "stable_charges_in_HSE06": [0, -2], "charge_transition_levels": [{"transition": "(0/-2)", "above_valence_band_eV": {"HSE06": 6.05, "PBE0": 6.44, "r2SCAN": 5.28, "r2SCAN_in_the_large_cell": 5.25}, "below_conduction_band_in_HSE06_eV": 0.49}], "levels_of_metastable_charges_between": [{"transition": "(0/-1)", "above_valence_band_eV": {"HSE06": 6.26, "r2SCAN": 5.46}, "below_conduction_band_in_HSE06_eV": 0.28}, {"transition": "(-1/-2)", "above_valence_band_eV": {"HSE06": 5.84, "r2SCAN": 5.11}, "below_conduction_band_in_HSE06_eV": 0.7}], "parts_alone": {"Ga_Mg": {"stable_charges_in_HSE06": [1, -1], "charge_transition_levels": [{"transition": "(+1/-1)", "above_valence_band_eV": {"HSE06": 5.68, "PBE0": 6.07, "r2SCAN": 4.91, "r2SCAN_in_the_large_cell": 4.9}, "below_conduction_band_in_HSE06_eV": 0.86}], "levels_of_metastable_charges_between": [{"transition": "(+1/0)", "above_valence_band_eV": {"HSE06": 5.91, "PBE0": 6.3, "r2SCAN": 5.1, "r2SCAN_in_the_large_cell": 5.1}, "below_conduction_band_in_HSE06_eV": 0.63}, {"transition": "(0/-1)", "above_valence_band_eV": {"HSE06": 5.45, "PBE0": 5.83, "r2SCAN": 4.72, "r2SCAN_in_the_large_cell": 4.69}, "below_conduction_band_in_HSE06_eV": 1.09}]}, "Na_Mg": {"stable_charges_in_HSE06": [0, -1], "charge_transition_levels": [{"transition": "(0/-1)", "above_valence_band_eV": {"HSE06": 0.28, "PBE0": 0.64}, "below_conduction_band_in_HSE06_eV": 6.26}]}}, "states": [{"method": "HSE06", "charge": 2, "stable_for_fermi_levels_eV": null, "net_spin_μB": 2, "structure": "One Ga lies on a 6-fold site of Mg, with 6 O at 2.01 to 2.04 Å. One Na lies on a 6-fold site of Mg, with 6 O at 2.19 to 2.21 Å. Those two atoms are 2.96 Å apart. Its largest moments, in μB, are 0.62 on O, 0.58 on O and 0.21 on O.", "energy_eV": {"HSE06": -1416.855}, "of_which_Kumagai_Oba_correction_eV": 0.642}, {"method": "HSE06", "charge": 1, "stable_for_fermi_levels_eV": null, "net_spin_μB": 1, "structure": "One Na lies on a 6-fold site of Mg, with 6 O at 2.18 to 2.22 Å. One Ga lies on a 6-fold site of Mg, with 6 O at 2.00 to 2.05 Å. Those two atoms are 2.93 Å apart. Its largest moments, in μB, are 0.61 on O.", "energy_eV": {"HSE06": -1417.205}, "of_which_Kumagai_Oba_correction_eV": 0.166}, {"method": "HSE06", "charge": 0, "stable_for_fermi_levels_eV": [0.0, 6.05], "net_spin_μB": 0, "structure": "One Ga lies on a 6-fold site of Mg, with 6 O at 1.99 to 2.06 Å. One Na lies on a 6-fold site of Mg, with 6 O at 2.20 to 2.22 Å. Those two atoms are 2.96 Å apart.", "energy_eV": {"HSE06": -1417.237}, "of_which_Kumagai_Oba_correction_eV": 0, "nearest_atoms": ["Ga 0.00 1.05 1.05", "Na 0.00 -1.05 -1.05", "O 0.00 1.17 -0.94", "O 0.00 -0.94 1.17", "O -2.03 1.07 1.07", "O 2.03 1.07 1.07", "O 0.00 1.08 3.11", "O 0.00 3.11 1.08", "O 0.00 -3.25 -1.03", "O 0.00 -1.03 -3.25", "O -2.22 -1.03 -1.03", "O 2.22 -1.03 -1.03", "Mg 0.00 -3.12 -3.12", "Mg -2.09 -1.04 -3.12"]}, {"method": "HSE06", "charge": -1, "stable_for_fermi_levels_eV": null, "net_spin_μB": 1, "structure": "One Ga lies on a 6-fold site of Mg, with 6 O at 2.09 to 2.29 Å. One Na lies on a 6-fold site of Mg, with 6 O at 2.21 to 2.23 Å. Those two atoms are 2.89 Å apart. Its largest moments, in μB, are 0.40 on Ga.", "energy_eV": {"HSE06": -1410.973}, "of_which_Kumagai_Oba_correction_eV": 0.152}, {"method": "HSE06", "charge": -2, "stable_for_fermi_levels_eV": [6.05, 6.54], "net_spin_μB": 0, "structure": "One Ga lies on a 6-fold site of Mg, with 6 O at 2.27 to 2.37 Å, 1 Na at 2.87 Å and 4 Mg at 2.92 Å. One Na lies on a 6-fold site of Mg, with 6 O at 2.22 to 2.25 Å. Those two atoms are 2.87 Å apart.", "energy_eV": {"HSE06": -1405.133}, "of_which_Kumagai_Oba_correction_eV": 0.662, "nearest_atoms": ["Ga -1.02 0.00 1.02", "Na 1.02 0.00 -1.02", "O 1.03 2.22 -1.02", "O 1.03 -2.22 -1.02", "O 1.04 0.00 -3.25", "O 3.26 0.00 -1.03", "O -1.22 0.00 -1.24", "O 1.24 0.00 1.22", "O -1.08 -2.31 1.08", "O -1.07 2.32 1.07", "O -1.08 0.00 3.39", "O -3.39 0.00 1.07", "Mg 1.03 -2.08 1.06", "Mg -1.06 -2.08 -1.03", "Mg -1.06 2.08 -1.02", "Mg 1.03 2.08 1.06"]}], "search": {"charges_tried": [-4, -3, -2, -1, 0, 1, 2], "r2SCAN_relaxations_in_the_small_cell": 297, "r2SCAN_relaxations_in_the_main_cell": 23, "HSE06_relaxations": 13}, "host_crystal": {"lattice": "relaxed in r²SCAN", "primitive_cell_Å": ["2.1022 -2.1022 0.0000", "-2.1022 0.0000 -2.1022", "2.1022 2.1022 0.0000"], "atoms_Å": ["Mg 0.0000 0.0000 0.0000", "O 2.1022 0.0000 0.0000"], "static_permittivity_in_r2SCAN_xx_yy_zz": [9.8, 9.8, 9.8], "supercells": {"small": {"atoms": 78, "nearest_image_Å": 9.9}, "main": {"atoms": 160, "nearest_image_Å": 12.6, "matrix": [[1, 4, 5], [-1, -2, 3], [3, -2, -1]], "k_point": [0.23, -0.23, -0.25]}, "large": {"atoms": 350, "nearest_image_Å": 16}}}, "run_times": ["search of many r²SCAN relaxations, four at a time, in the small cell, 10 runs (78 atoms): 411 to 1,305 s each on 16 vCPUs (AMD EPYC, Intel Xeon).", "r²SCAN relaxation, in the main cell, 25 runs: 43 to 147 s each on 8 vCPUs (AMD EPYC).", "HSE06 band edges, in the primitive cell (2 atoms): 10 s on 32 vCPUs (AMD EPYC).", "r²SCAN band edges, in the primitive cell, 2 runs (2 atoms): 6 to 21 s each on 32 vCPUs (AMD EPYC).", "HSE06 relaxation, in the main cell, 14 runs: 5 to 42 s each on one H100.", "r²SCAN relaxation, in the large cell, 4 runs: 6 to 8 s each on one H100.", "PBE0 relaxation, in the main cell, 4 runs: 5 to 12 s each on one H100.", "PBE0 band edges, in the primitive cell (2 atoms): 7 s on 32 vCPUs (AMD EPYC)."]}